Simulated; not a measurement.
{"formula": "Rb3Bi3ZrS8", "space_group": "R-3m", "property": "band gap", "method": {"name": "HSE06, without phonons or spin–orbit coupling, but for the values that name the coupling", "program": "dft", "known_error": "In our tests on 56 compounds of Tl, Pb or Bi, HSE06 without spin–orbit coupling missed the measured gap by 0.5 eV on average, and was usually too wide."}, "notes": ["The change that spin–orbit coupling makes to the gap is from HSE06 made self-consistent with it.", "In our tests on 16 gaps under 4 eV, HSE06 with the coupling was 0.2 eV narrower than measured on average, and it can be 1 eV narrower in an ionic crystal.", "Coordinates of k are in the reciprocal axes of the conventional cell."], "structure": {"cell": {"a": 8.047, "c": 23.349}, "sites": [["Rb", "9d", 0.5, 0, 0.5], ["Bi", "9e", 0.5, 0, 0], ["Zr", "3a", 0, 0, 0], ["S", "6c", 0, 0, 0.2653], ["S", "18h", 0.1547, 0.8453, 0.0628]], "relaxed_in": "r²SCAN+rVV10", "starting_structure": "a calculated one from the Alexandria database"}, "values": {"band_gap_eV": 2.45, "gap_type": "indirect", "valence_top_at": "zone-boundary point k = (0.5, 0, 0.5)", "conduction_bottom_at": "zone-boundary point k = (0, 0, 1.5)", "least_direct_gap_eV": 2.77, "least_direct_gap_at": "zone-boundary point k = (0.5, 0, 0.5)", "band_gap_with_spin_orbit_eV": 1.86, "least_direct_gap_with_spin_orbit_eV": 2.23}, "ground_state": {"method": "r²SCAN+rVV10", "program": "dft", "energy_above_hull_meV_per_atom": 4, "band_gap_eV": 2.12, "band_gap_with_spin_orbit_eV": 1.55, "magnetic_order": "none"}, "run_times": {"this_property": ["HSE06 single point with band energies (15 atoms, 25 k-points, bands at 4 k-points): 32 s on 16 vCPUs (Intel Xeon).", "HSE06 single point (15 atoms, 2×2×2 k-mesh): 9 s on 16 vCPUs (Intel Xeon).", "HSE06+SOC single point (15 atoms, 2×2×2 k-mesh): 51 s on 16 vCPUs (Intel Xeon).", "Together these used 25 vCPU-minutes."]}}